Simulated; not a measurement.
{"formula": "LiTaO3", "space_group": "C2/m", "property": "effective masses", "method": {"name": "r²SCAN without spin–orbit coupling or phonons, as the bare bands' conductivity masses, averaged over each edge's carriers at 300 K", "program": "The DFT code and BoltzTraP2 26.3.1", "known_error": "We have no test on bands as narrow as its holes', whose masses depend strongly on the functional, and whose real carriers often hop as small polarons, while in our tests the electrons' masses of 12 semiconductors were 8% off HSE06's."}, "notes": ["A carrier's mass is the harmonic mean over directions.", "The distance to the next band is the least at one k-point, among the states within 0.1 eV of the edge.", "Coordinates of k are in the reciprocal axes of the conventional cell.", "The remaining notes are on the crystal's structure and ground state.", "In a wide-gap oxide of Ti, V, Nb, Ta, Mo or W, the gap in r²SCAN is typically 0 to 15% below the measured edge of absorption, by our tests."], "values": {"electron_mass_mₑ": 2.7, "electron_masses_by_direction_mₑ": {"normal to the bc plane": 1.5, "along b": 2.5, "along c": 31}, "electron_density_of_states_mass_mₑ": 3.6, "effective_density_of_conduction_states_at_300_K_per_cm3": 1.7e+20, "conduction_bottom_at": "zone-boundary point k = (1, 0, 0)", "distance_to_the_next_conduction_band_eV": 0.62, "hole_mass_mₑ": 9.0, "hole_masses_by_direction_mₑ": {"at 3° from [10−1]": 5.2, "along b": 9.4, "at 20° from [101]": 28}, "hole_density_of_states_mass_mₑ": 9.3, "effective_density_of_valence_states_at_300_K_per_cm3": 7.2e+20, "valence_top_at": "Γ", "distance_to_the_next_valence_band_eV": 0.13}, "structure": {"cell": {"a": 9.32, "b": 8.351, "c": 6.159, "beta": 91.54}, "sites": [["Li", "4g", 0, 0.1858, 0], ["Li", "4i", 0.1849, 0, 0.6753], ["Ta", "4h", 0, 0.3051, 0.5], ["Ta", "4i", 0.2581, 0, 0.2266], ["O", "4i", 0.1547, 0, 0.9716], ["O", "4i", 0.3687, 0, 0.5572], ["O", "8j", 0.1, 0.3291, 0.7911], ["O", "8j", 0.1286, 0.1555, 0.3816]], "relaxed_in": "r²SCAN", "starting_structure": "a guess, made by putting other elements into another crystal's structure, and relaxing or resizing it with learned potentials"}, "ground_state": {"method": "r²SCAN", "program": "dft", "energy_above_hull_meV_per_atom": 62, "magnetic_order": "none"}, "notes_on_the_results": {"notes": ["The remaining notes are on the crystal's structure and ground state.", "The crystal lies 62 meV per atom above another structure of this formula, a measured one (COD 2101846) in space group R3c."]}, "run_times": {"this_property": ["r²SCAN single point with band energies, 5 runs (20 atoms, 36 k-points): from 6 s (bands at 70 k-points) to 18 s (bands at 303 k-points) on 16 vCPUs (AMD EPYC), summing to 61 s.", "BoltzTraP2, band interpolation and Boltzmann transport (20 atoms, 6 bands, 478 irreducible k-points): 9 s on 4 vCPUs (Intel Xeon).", "Together these used 17 vCPU-minutes."]}}